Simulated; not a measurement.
{"formula": "GdCd4O(BO3)3", "space_group": "Cm", "property": "relaxed structure and ground state", "method": {"name": "AM05", "program": "VASP 6.6.1", "in_general": "The crystal is relaxed with density functional theory in VASP, a plane-wave PAW code, using AM05, a GGA functional, with spin. DFT starts from a learned potential's guess (PET-MAD or PET-OMat) where that lies near the starting structure, and from the starting structure too where the guess goes far. A few collinear magnetic orders are tried wherever a moment survives, and the relaxation keeps the starting symmetry unless such an order lowers it. All this is at 0 K, for perfectly ordered crystals, without zero-point energy, spin–orbit coupling, a Hubbard U or long-range dispersion forces. VASP gives the energies, forces and stresses, and our own optimiser moves the atoms and the cell, with the stress corrected for the finite cutoff."}, "caution": "Some of these results are doubtful; see the notes after them.", "structure": {"cell": {"a": 7.92, "b": 15.697, "c": 3.526, "beta": 100.15}, "sites": [["Gd", "2a", 0.0024, 0, -0.0046], ["Cd", "4b", 0.1445, 0.3874, 0.3359], ["Cd", "4b", 0.2679, 0.1842, 0.6379], ["B", "2a", 0.3746, 0, 0.7082], ["B", "4b", 0.4582, 0.3032, 0.0909], ["O", "2a", 0.1995, 0, 0.5864], ["O", "2a", 0.8233, 0, 0.4219], ["O", "4b", 0.0971, 0.1432, 0.0742], ["O", "4b", 0.297, 0.3247, 0.8959], ["O", "4b", 0.4612, 0.0767, 0.7685], ["O", "4b", 0.4807, 0.2317, 0.3189]], "relaxed_in": "AM05", "starting_structure": "a measured one from the Crystallography Open Database", "before_relaxation": {"space_group": "Cm", "cell": {"a": 7.992, "b": 15.777, "c": 3.494, "beta": 100.22}, "sites": [["Gd", "2a", 0, 0, 0], ["Cd", "4b", 0.1487, 0.3878, 0.3389], ["Cd", "4b", 0.2664, 0.1782, 0.6449], ["B", "2a", 0.3818, 0, 0.7086], ["B", "4b", 0.4558, 0.3014, 0.0906], ["O", "2a", 0.2108, 0, 0.5966], ["O", "2a", 0.8248, 0, 0.4146], ["O", "4b", 0.094, 0.1472, 0.0786], ["O", "4b", 0.2939, 0.3209, 0.8846], ["O", "4b", 0.4627, 0.0771, 0.7616], ["O", "4b", 0.4752, 0.2303, 0.2996]]}}, "values": {"volume_Å3_per_atom": 11.99, "density_g_per_cm3": 6.15, "band_gap_eV": 2.08, "least_direct_gap_eV": 2.24, "magnetic_order": "ferromagnetic", "net_spin_moment_μB_per_formula_unit": 7.0, "largest_atomic_spin_moment_μB": 6.77}, "measured": ["Measured at an unlisted temperature: a = 7.992 Å, b = 15.777 Å, c = 3.494 Å and β = 100.22° (Zou et al., Journal of Materials Chemistry, 2012; COD 7208618). The relaxed volume is 0.5% smaller. In the measured cell, the relaxed fractional coordinates put every atom within 0.11 Å of its measured place."], "notes_on_the_results": {"notes": ["Relaxed GdCd₄O(BO₃)₃: space group Cm, 18 atoms in the primitive cell, 11.99 Å³ per atom, 6.15 g/cm³", "Neighbours: Gd has 6 O at 2.24 to 2.37 Å [GdO₆ octahedron, angles 76 to 104°; 2 more O at 3.18 Å]. Cd1 has 6 O at 2.25 to 2.35 Å [CdO₆ octahedron, angles 78 to 102°]. Cd2 has 7 O (5 at 2.27 to 2.38 and 2 at 2.70 to 2.78 Å) [1 more O at 2.94 Å]. B1 and B2 have 3 O at 1.37 to 1.40 Å. O1 has 1 B at 1.38 Å and 2 Gd at 2.30 and 2.37 Å. O2 has 2 Gd at 2.24 and 2.26 Å and 2 Cd at 2.25 Å. O3 has 1 B at 1.40 Å, 2 Cd at 2.29 and 2.31 Å and 1 Gd at 2.37 Å. O4 and O5 have 1 B at 1.38 Å and 3 Cd at 2.27 to 2.38 Å. O6 has 1 B at 1.37 Å and 4 Cd (2 at 2.27 to 2.31 and 2 at 2.70 to 2.78 Å). The shortest Cd–B distance is 2.73 Å, Cd–Cd 3.45 Å, Gd–Gd 3.53 Å and Gd–Cd 3.72 Å.", "Elemental O couldn't be calculated in AM05, so there is no formation energy.", "Magnetism: undecided, since the lowest states are too close to rank with confidence. One has opposed spins and no net moment, and the results here are for another, which is ferromagnetic, with a net moment of 7.00 μB per formula unit (μ₀M = 0.378 T). The moments within atomic spheres, whose radii are about 0.4 of each atom's shortest bond and so grow with it, are Gd 6.77 μB.", "No state is clearly lower than this one, of those found from seven collinear starts. On the structure relaxed from parallel spins, rougher runs with fewer k-points give the states these energies in meV per Gd, by the share of Gd–Gd pairs that are opposed: all at 3.53 Å, none at 7.92 Å and all at 8.79 Å, −4.8; all at 3.53 Å, all at 7.92 Å and half at 8.79 Å, −4.7; all at 3.53 Å, none at 7.92 Å and none at 8.79 Å, −4.5; half at 3.53 Å, all at 7.92 Å and half at 8.79 Å, −2.8; parallel, 0. With the full k-points, and relaxed only where that promised a gain, the best other state lies 4.7 meV per Gd lower. That is within these runs' error, and here parallel spins are shown. The list leaves out further states, from −1.5 up.", "Band gap (AM05): 2.08 eV, indirect, from the zone-boundary point k = (0, 1, 0) to Γ. Both edges belong to the majority spin. The least direct gap within one spin is 2.24 eV, at Γ. Here k is in the reciprocal axes of the conventional cell."]}, "run_times": {"this_calculation": ["VASP, AM05 single point, 15 runs (spin-polarised): from 45 s (18 atoms, 24 k-points, light settings) to 19 min (72 atoms, 8 k-points, light settings) on 32 vCPUs, summing to 76 min.", "The learned potential PET-OMat, finite-difference Hessian to precondition DFT's relaxation (18 atoms): 14 s on 4 vCPUs (AMD EPYC).", "VASP, AM05 relaxation (18 atoms, 24 k-points, spin-polarised, 5 steps): 4.2 min on 32 vCPUs (AMD EPYC).", "VASP, AM05 single point with band energies (18 atoms, 120 k-points, bands at 106 k-points, spin-polarised): 6.9 min on 32 vCPUs (AMD EPYC).", "Together these used 47 vCPU-hours."]}}